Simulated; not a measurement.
{"formula": "Ca2Ir2Cu", "space_group": "Immm", "property": "electron–phonon coupling and superconductivity", "method": {"name": "Harmonic phonons and their coupling to the electrons by linear response in r²SCAN, without spin–orbit coupling, and then the isotropic Eliashberg equations, with an assumed μ* of 0.13, the conventional value (arXiv:cond-mat/9604124), which we take at the phonons' root mean square energy", "program": "dft", "known_error": "In our tests on 39 superconductors it gave 0.3 to 5.5 times the measured transition temperature, and typically 1.3 times, on 20 its λ was typically 1.5 times the value inferred from experiment, and a few metals that hardly superconduct, or don't, got transitions of up to 12 K."}, "notes": ["The mesh of phonons stands for a supercell 13 Å wide. The electrons' smearing of 0.4 eV, with which the phonons were calculated, can hide a weak charge-density wave. For the sums over the Fermi surface, the phonons and their coupling were interpolated onto a much denser mesh.", "Spin–orbit coupling is left out, which may matter with Ir.", "A transition temperature of zero means that none was found down to 0.1 K."], "values": {"electron_phonon_coupling_lambda": 0.26, "lambda_by_the_element_that_moves": {"Ca": 0.03, "Ir": 0.19, "Cu": 0.04}, "three_lowest_branches_share_of_lambda_percent": 27, "most_strongly_coupled_share_of_the_zone_that_gives_half_of_lambda_percent": 24, "superconducting_temperature_K": 0.0, "superconducting_temperature_at_other_mu_star_K": {"0.10": 0, "0.16": 0}, "superconducting_temperature_anisotropic_K": 0.0, "sommerfeld_coefficient_with_phonon_enhancement_mJ_per_K2_per_mol_of_formula_units": 5.0, "states_of_both_spins_at_fermi_level_per_eV_per_atom": 0.34, "plasma_energy_eV": 4.5, "root_mean_square_fermi_speed_1e6_m_per_s": 0.68, "coupling_weighted_logarithmic_mean_phonon_energy_meV": 13, "coupling_weighted_root_mean_square_phonon_energy_meV": 14, "lambda_times_mean_square_phonon_energy_meV2": 52, "phonon_energy_below_which_half_of_lambda_lies_meV": 12, "highest_phonon_energy_meV": 30}, "structure": {"cell": {"a": 4.446, "b": 5.031, "c": 8.973}, "sites": [["Ca", "4i", 0, 0, 0.3075], ["Ir", "4g", 0, 0.2561, 0], ["Cu", "2b", 0, 0.5, 0.5]], "relaxed_in": "r²SCAN", "starting_structure": "a calculated one from the Alexandria database"}, "ground_state": {"method": "r²SCAN", "program": "dft", "energy_above_hull_meV_per_atom": 1, "magnetic_order": "none"}, "notes_on_the_results": {"notes": ["With an eighth of the points on the mesh for the Fermi surface, λ comes out 4% higher. The full mesh's density of states is within 3% of the converged one. The phonons' own mesh wasn't refined. At q = (0, 0.5, 0.5) and q = (0.5, 0, 0.5) in the reciprocal axes of the cell that is given, where a distortion would double the primitive cell, the phonons are merely interpolated, so an instability there could be missed."]}, "run_times": {"this_property": ["r²SCAN single point, 2 runs (5 atoms): 8 s (96 k-points) and 24 s (864 k-points) on 4 vCPUs (Intel Xeon).", "r²SCAN relaxation (5 atoms, 432 k-points, 4 steps): 24 s on 4 vCPUs (Intel Xeon).", "r²SCAN DFPT electron–phonon coupling with its ground state, Boltzmann resistivity and Eliashberg equations (5 atoms, 432 k-points, 16-point q-mesh, 8,192-point fine k- and q-mesh): 41 min on 60 vCPUs (Intel Xeon).", "Together these used 41 vCPU-hours."]}}